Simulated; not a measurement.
{"formula": "Ni3RuB2", "space_group": "C2/m", "property": "electric field gradients and quadrupole couplings", "method": {"name": "r²SCAN", "program": "our DFT code", "known_error": "In our tests on 74 crystals, 83 quadrupole couplings of various elements lay typically 10% from the measured ones, and within 25% four times in five, though small ones can be far off."}, "notes": ["The gradients are for atoms at rest. Vzz is the tensor's principal value of largest size. A coupling is the size of eQVzz/h, for the isotope's tabulated quadrupole moment Q (Stone, IAEA, INDC(NDS)-0833, 2021). A site's number counts its element's sites in the structure's order."], "caution": "Some of these results are doubtful; see the notes after them.", "structure": {"cell": {"a": 13.508, "b": 2.841, "c": 6.192, "beta": 109.44}, "sites": [["Ni", "4i", 0.0195, 0, 0.3117], ["Ni", "4i", 0.3242, 0, 0.5571], ["Ni", "4i", 0.407, 0, 0.9717], ["Ru", "4i", 0.1934, 0, 0.8096], ["B", "4i", 0.1856, 0, 0.2206], ["B", "4i", 0.4312, 0, 0.396]], "relaxed_in": "r²SCAN", "starting_structure": "a calculated one from the Alexandria database"}, "values": {"sites": {"Ni1": {"Vzz_1e21_V_per_m2": -2.06, "asymmetry": 0.51, "isotope": "61Ni", "quadrupole_coupling_size_MHz": 8.06, "highest_NQR_line_MHz": 4.2}, "Ni2": {"Vzz_1e21_V_per_m2": -1.77, "asymmetry": 0.63, "isotope": "61Ni", "quadrupole_coupling_size_MHz": 6.95, "highest_NQR_line_MHz": 3.69}, "Ni3": {"Vzz_1e21_V_per_m2": -3.15, "asymmetry": 0.04, "isotope": "61Ni", "quadrupole_coupling_size_MHz": 12.3, "highest_NQR_line_MHz": 6.17}, "Ru": {"Vzz_1e21_V_per_m2": -2.05, "asymmetry": 0.73, "isotope": "101Ru", "quadrupole_coupling_size_MHz": 22.8, "highest_NQR_line_MHz": 6.29}, "B1": {"Vzz_1e21_V_per_m2": -0.45, "asymmetry": 0.27, "Vzz_axis": "along b", "isotope": "11B", "quadrupole_coupling_size_MHz": 0.444, "highest_NQR_line_MHz": 0.225}, "B2": {"Vzz_1e21_V_per_m2": -0.44, "asymmetry": 0.47, "Vzz_axis": "at 47° to its shortest bond (to B)", "isotope": "11B", "quadrupole_coupling_size_MHz": 0.437, "highest_NQR_line_MHz": 0.226}}}, "ground_state": {"method": "r²SCAN", "program": "our DFT code", "energy_above_hull_meV_per_atom": 80, "magnetic_order": "none"}, "notes_on_the_results": {"notes": ["By Löwdin's projections, B1's p orbital along the axis of Vzz holds 0.92 electrons, and the two across it 0.93 each on average; B2's p orbital along the axis of Vzz holds 0.94 electrons, and the two across it 0.90 each on average. These counts move charge from anions to cations, so they compare only between sites with like neighbours, and to about 0.03 electron. In our tests an imbalance of under 0.2 electron followed the gradient poorly.", "The gradient at Ni1, Ni2 and Ni3 is less sure than the known error says. In our repeats of gradients over 0.3 × 10²¹ V/m² that passed our other checks, our DFT code's and VASP's sizes differed by over a quarter at 17 of 48 sites of Ni and 12 of 44 of Ir, against 4% of all others.", "At Ni1, Ni2, Ni3 and Ru, a coarser mesh of k-points may change the gradient by up to a quarter, or by 0.04 × 10²¹ V/m² where it is small."]}, "run_times": {"this_property": ["Our DFT code, r²SCAN single point with electric field gradients, 2 runs (12 atoms): 29 s (864 k-points) and 40 s (1,728 k-points) on 16 vCPUs (Intel Xeon).", "Our DFT code, r²SCAN single point (12 atoms, 864 k-points): 30 s on 16 vCPUs (Intel Xeon).", "Together these used 26 vCPU-minutes."]}}